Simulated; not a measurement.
{"formula": "LiGeSe2", "space_group": "P-1", "property": "point defect", "of": {"defect": "Br on Se's site", "site": ["Se", "2i", 0.2605, 0.6643, 0.0712]}, "method": {"name": "HSE06 supercell at one k-point, with the atoms held where r²SCAN left them after a search in PBEsol, and corrected for its size", "program": "VASP 6.6.1, with our DFT code for the band gap and the permittivities, and pydefect 0.10.1 for the correction"}, "notes": ["Only the nearest neighbours are listed, so longer bonds may be left out.", "The remaining notes are on the crystal's structure and ground state.", "The gap in r²SCAN is typically 20 to 30% too narrow, by our tests."], "values": {"host_band_gap_eV": 2.06, "stable_charges": [1, -1], "transition_levels": [{"charges": "+1/-1", "above_valence_band_eV": 1.43, "below_conduction_band_eV": 0.63}]}, "structure": {"cell": {"a": 6.873, "b": 8.739, "c": 10.722, "alpha": 74.21, "beta": 76.09, "gamma": 68.93}, "sites": [["Li", "1a", 0, 0, 0], ["Li", "1f", 0.5, 0, 0.5], ["Li", "2i", 0.0093, 0.3525, 0.6913], ["Li", "2i", 0.4697, 0.3136, 0.176], ["Ge", "2i", 0.0405, 0.0275, 0.2948], ["Ge", "2i", 0.0521, 0.742, 0.5962], ["Ge", "2i", 0.0674, 0.616, 0.947], ["Se", "2i", 0.231, 0.3289, 0.4197], ["Se", "2i", 0.2391, 0.1417, 0.0957], ["Se", "2i", 0.2438, 0.0181, 0.7482], ["Se", "2i", 0.2605, 0.6643, 0.0712], ["Se", "2i", 0.2735, 0.5305, 0.7441], ["Se", "2i", 0.2945, 0.7849, 0.3965]], "relaxed_in": "r²SCAN", "starting_structure": "a measured one from the Crystallography Open Database"}, "ground_state": {"method": "r²SCAN", "program": "our DFT code", "energy_above_hull_meV_per_atom": 0, "magnetic_order": "none"}, "notes_on_the_results": {"notes": ["Charges from +1 to −1 were calculated, in a supercell of 72 atoms whose images lie 11.8 Å apart. There, at one mean-value k-point, away from Γ, VASP relaxed 13 defect structures with PBEsol, and then, with r²SCAN, the best at each charge that the defect held. A relaxation stops, often at its first step in the second functional, once it is predicted to gain under 4 meV more in the first or 8 meV in the second, and that gain is counted. One that runs out of steps may have up to 50 meV left. The size correction (after Kumagai and Oba) uses a static permittivity of 11 to 22 by axis. Of three sites it is on the one that is lowest at a charge of +1, by 0.03 and 0.84 eV in PBEsol. Its other charges were started only there, and on another site its levels may differ. Of the six sites that Se has, only three were calculated.", "VASP then ran HSE06 on four of the defect's structures and on the perfect cell, with the atoms held. Those are the states that were stable in r²SCAN or might become so, and the hybrid hasn't tested any other charge. The valence-band top is the perfect cell's highest level, moved by r²SCAN's step from its k-point to the true top, and the gap of 2.1 eV is HSE06's by our DFT code.", "As the Fermi level rises through the gap, the defect's charge goes from +1 to −1. (+1/−1) lies 1.43 eV above the valence-band top and 0.63 eV below the conduction-band bottom. It takes more than one electron at once (negative U), and there the charge 0 lies 0.20 eV higher.", "Counting from the valence-band top, the study from r²SCAN's energies, in the same gap, has (+1/−1) at 1.37 eV.", "At a charge of +1, it has 1 Ge at 2.42 Å, where Se had 1 Ge at 2.30 Å and 1 Li at 2.77 Å (of which 1 Li is now 2.97 Å away). At a charge of −1, it has 3 Li at 2.65 to 3.05 Å and 1 Ge at 2.99 Å, where Se had 1 Ge at 2.30 Å and 3 Li at 2.77 to 2.85 Å, and lies 0.8 Å off the site, and one Se atom has moved 0.7 Å away from the defect's site."], "on_the_method": {"known_error": "Twenty donors' levels were 0.13 eV from measured ones on average, but the eight deeper than 0.1 eV were 0.3 off and the worst 1.2."}}, "run_times": {"this_property": ["Our DFT code, r²SCAN single point (24 atoms, 18 k-points): 18 s on 4 vCPUs (AMD EPYC).", "Our DFT code, HSE06 single point with band energies (24 atoms, 18 k-points, bands at 4 k-points): 3.5 min on 32 vCPUs (AMD EPYC).", "Our DFT code, r²SCAN single point with band energies (24 atoms, 48 k-points, bands at 4 k-points): 17 s on 16 vCPUs (AMD EPYC).", "Our DFT code, r²SCAN DFPT Γ-point phonons, permittivity and Born charges with their ground state (24 atoms, 30 k-points, further k-points of its own for the field's response): 5.2 min on 16 vCPUs (AMD EPYC).", "Our DFT code, r²SCAN DFPT Γ-point phonons with their ground state (24 atoms, 120 k-points): 8.8 min on 16 vCPUs (AMD EPYC).", "pydefect, finite-size charge corrections, 29 runs: 2 to 4 s each on 4 vCPUs (AMD EPYC), summing to 88 s.", "Its runs, timed or not, include those on the perfect crystal, and the semilocal search for the defect's structures."]}}